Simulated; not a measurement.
{"formula": "Ca3EuBi2O", "space_group": "I4mm", "property": "refractive index and optical absorption", "method": {"name": "r²SCAN+rVV10 by independent particles, moved to HSE06's gap, without excitons, local fields, phonons or spin–orbit coupling", "program": "dft", "known_error": "Our tests don't cover a spectrum that fails its checks."}, "notes": ["The remaining notes are on the crystal's structure and ground state.", "r²SCAN can make the volume of a compound of divalent Eu 5% too small.", "r²SCAN puts europium's filled 4f states too high, so the real gap may be much wider than r²SCAN's.", "With spin–orbit coupling a gap in r²SCAN+rVV10 is usually too narrow, so it needn't be nearer the real one than the gap without.", "r²SCAN+rVV10 can choose the wrong magnetic order, or give one to a crystal that really has none."], "caution": "Some of these results are doubtful; see the notes after them.", "structure": {"cell": {"a": 4.743, "c": 16.67}, "sites": [["Ca", "2a", 0, 0, 0], ["Ca", "4b", 0, 0.5, 0.1584], ["Eu", "2a", 0, 0, 0.3264], ["Bi", "2a", 0, 0, 0.5216], ["Bi", "2a", 0, 0, 0.7989], ["O", "2a", 0, 0, 0.1521]], "relaxed_in": "r²SCAN+rVV10", "starting_structure": "a calculated one from the Open Quantum Materials Database"}, "values": {"refractive_index_at_589_nm": null, "onset_of_direct_absorption_at_1_per_μm_eV": null}, "ground_state": {"method": "r²SCAN+rVV10", "program": "dft", "energy_above_hull_meV_per_atom": 1, "magnetic_order": "antiferromagnetic"}, "notes_on_the_results": {"notes": ["The unshifted direct gap is under 0.15 eV. The dipoles grow as one over that gap, and a shift doesn't shrink them, so the absorption near the edge can be far too high. So none of the figures in these notes is given as a value.", "Optical spectrum by independent particles, in the DFT code with r²SCAN+rVV10, without excitons, local fields, phonons or spin–orbit coupling. Every transition is moved up by 1.14 eV, which makes the least direct gap 1.28 eV, as in HSE06. The band gap in HSE06 is 1.11 eV, and without phonons nothing is absorbed between the two.", "The transition across r²SCAN+rVV10's least direct gap is weak: its Kane energy 2|p|²/m is 0.25 eV, as a mean over polarisations (0.38 across c and 0.00 along c). The first one at that point whose mean Kane energy is 1 eV or more lies 1.08 eV higher.", "Averaged over polarisations, absorption reaches 1 per μm (10⁴ cm⁻¹) at 1.28 eV, which is 0.17 eV above the band gap of 1.11 eV, and 10 per μm at 2.26 eV. At 589 nm (2.10 eV) it is 6.0 per μm.", "Some polarisation reaches 1 per μm at 1.28 eV, and at 1.96 eV all of them do, a spread of 0.68 eV. By axis, it is first reached at 1.28 eV across c and 1.96 eV along c.", "Up to 8 eV, the mean ε₂, smoothed by 0.1 eV, has peaks of 2.4 at 1.5 eV, 3.5 at 2.4 eV, 14 at 4.3 eV and 10 at 5.6 eV.", "With the ions held, the mean permittivity is 8.25 in the static limit, for a long-wave index of 2.87 and a birefringence of 0.254. At 589 nm the mean refractive index is 3.14, with a birefringence of 0.050. That photon's energy lies above the direct gap, so the index there is the real part of a complex one, and can change fast with the wavelength. The mean index rises by 0.0214 from 656 to 486 nm, for an Abbe number of 99.9, which doesn't count, since the crystal absorbs at or near those wavelengths.", "Sunlight (AM1.5G) offers 44.1 mA/cm² above the band gap of 1.11 eV, of which a film 500 nm thick on a mirror, with no reflection at its front, absorbs 36.2 by direct transitions. With only the radiative loss of a perfect absorber with that gap, the film's efficiency would be 27.0%.", "The shift exceeds the gap that it corrects, so the strength of the absorption near the edge is uncertain. In a magnet one shift for all transitions is crude, and those within an ion's own shell, which colour many such crystals, are missing. With Bi, spin–orbit coupling could lower the edge by anything from almost nothing to about 1.2 eV, and no value from this spectrum is corrected for that. If p, d or f levels of Bi form a band edge, spin–orbit coupling mixes them, which can brighten a weak or forbidden transition, though not one that parity forbids, and can shrink the spread between polarisations. r²SCAN+rVV10 misplaces the f levels of Eu, so the transitions from or to them are unreliable.", "The order of its spins splits polarisations that the given structure makes alike, so the spread of the onsets is unsure, and the birefringence may owe something to that order.", "The remaining notes are on the crystal's structure and ground state.", "The crystal's relaxation moved far from the starting structure."]}, "run_times": {"this_property": ["HSE06 single point with band energies (14 atoms, 25 k-points, bands at 5 k-points, spin-polarised): 88 s on 16 vCPUs (Intel Xeon).", "r²SCAN+rVV10 single point with independent-particle optics (14 atoms, 288 k-points, 205 bands, k·p interpolation between the k-points, spin-polarised): 5.6 min on 16 vCPUs (Intel Xeon).", "r²SCAN+rVV10 single point with independent-particle optics (14 atoms, 288 k-points, 1 k-point for the optics, 73 empty bands, spin-polarised): 2.2 min on 16 vCPUs (Intel Xeon).", "Together these used 2.5 vCPU-hours."]}}